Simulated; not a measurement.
{"formula": "CsLaNb2O7", "space_group": "P4/mmm", "property": "Seebeck coefficient against doping and temperature", "of": {"carriers": "electrons"}, "method": {"name": "Boltzmann equation at a constant relaxation time, on HSE06's bands with spin–orbit coupling, as our own script fitted them to its levels and r²SCAN's", "program": "The DFT code and BoltzTraP2 26.3.1", "known_error": "In our only tests with gaps over 1 eV in r²SCAN, on three oxides and TiCoSb, whose gaps reach 2.2 eV, it fell short of all 14 measured coefficients, typically by a third. Our checks add no k-points between the lines that a note describes, so a value can occasionally be off by several times what they show, above all where many bands cross near an edge, as in a supercell."}, "notes": ["Each mass is that of one parabolic band with as many electrons and the same conductivity or Seebeck coefficient.", "While one sign of carrier conducts, the coefficient depends on how the relaxation time changes with energy, and not on its length. The second set of values has scattering in proportion to the density of states, which in doped crystals missed measurements by more, nearly always falling short, and sometimes had the wrong sign.", "The highest power factor is sought among the dopings of 10¹⁷ to 10²¹ per cm³ that give the coefficient the carriers' own sign, and leave the Fermi level within 0.5 eV of the gap.", "Doping only moves the Fermi level in the static crystal's bands, which is crude at 10²¹ per cm³. Phonon drag and polarons are left out, and whether the crystal can be so doped or so heated isn't calculated.", "The remaining notes are on the crystal's structure and ground state.", "The gap in r²SCAN is typically 20 to 30% too narrow, by our tests."], "caution": "Some of these results are doubtful; see the notes after them.", "values": {"net_doping_per_cm3": [1e+18, 1e+19, 1e+20, 1e+21], "seebeck_coefficient_microvolt_per_K": {"300 K": [-491, -294, -121, -20], "600 K": [-576, -379, -189, -40], "900 K": [-621, -423, -228, -59]}, "seebeck_coefficient_with_scattering_by_density_of_states_microvolt_per_K": {"300 K": [-461, -262, -79, -16], "600 K": [-538, -340, -156, -33], "900 K": [-590, -392, -202, -49]}, "seebeck_coefficient_by_axis_microvolt_per_K": {"a": {"300 K": [-491, -294, -121, -20], "600 K": [-576, -379, -189, -40], "900 K": [-621, -423, -228, -59]}, "c": {"300 K": [null, null, null, null], "600 K": [null, null, null, null], "900 K": [null, null, null, null]}}, "conductivity_over_relaxation_time_1e18_per_ohm_m_s": {"300 K": [0.052, 0.52, 5.1, 43], "600 K": [0.05, 0.5, 4.9, 42], "900 K": [0.048, 0.48, 4.8, 42]}, "conductivity_over_relaxation_time_by_axis_1e18_per_ohm_m_s": {"a": {"300 K": [0.079, 0.79, 7.6, 64], "600 K": [0.075, 0.75, 7.4, 64], "900 K": [0.073, 0.73, 7.2, 63]}, "c": {"300 K": [null, null, null, null], "600 K": [null, null, null, null], "900 K": [null, null, null, null]}}, "fermi_level_above_the_conduction_band_bottom_eV": {"300 K": [-0.09, -0.03, 0.06, 0.38], "600 K": [-0.23, -0.11, 0.03, 0.38], "900 K": [-0.39, -0.21, -0.01, 0.37]}, "conductivity_mass_in_electron_masses": {"300 K": [0.54, 0.54, 0.55, 0.66], "600 K": [0.56, 0.56, 0.57, 0.66], "900 K": [0.58, 0.58, 0.59, 0.67]}, "seebeck_mass_in_electron_masses": {"300 K": [0.98, 0.97, 0.99, 0.66], "600 K": [0.95, 0.95, 0.94, 0.67], "900 K": [0.9, 0.9, 0.88, 0.67]}, "highest_power_factor_over_relaxation_time_1e10_W_per_m_K2_s": {"300 K": 7.5, "600 K": 18, "900 K": 28}, "doping_at_that_power_factor_per_cm3": {"300 K": 1e+20, "600 K": 2e+20, "900 K": 2e+20}, "seebeck_coefficient_at_that_power_factor_microvolt_per_K": {"300 K": -115, "600 K": -154, "900 K": -163}, "gap_of_these_bands_eV": 3.07}, "structure": {"cell": {"a": 3.902, "c": 11.356}, "sites": [["Cs", "1a", 0, 0, 0], ["La", "1b", 0, 0, 0.5], ["Nb", "2h", 0.5, 0.5, 0.3002], ["O", "1d", 0.5, 0.5, 0.5], ["O", "2h", 0.5, 0.5, 0.1441], ["O", "4i", 0, 0.5, 0.3372]], "relaxed_in": "r²SCAN", "starting_structure": "a measured one from the Crystallography Open Database"}, "ground_state": {"method": "r²SCAN", "program": "dft", "energy_above_hull_meV_per_atom": 10, "magnetic_order": "none"}, "notes_on_the_results": {"notes": ["The bands are r²SCAN's, corrected by a fit to HSE06's own levels at 54 k-points. Near the edges the fit misses a point that is left out of it by about 2 meV, on average.", "The bands have a gap of 3.07 eV, against a gap of 2.08 eV in r²SCAN with spin–orbit coupling. HSE06 places f bands only roughly, so these results would be unreliable if the narrow f bands of La lay near a band edge, which this calculation doesn't tell.", "Within 0.3 eV of their bottom, the conduction bands have minima at Γ (one valley) and at Z (one valley, 0.08 eV higher). Valleys with a barrier of under 15 meV between them count as one. Where two bands cross, the interpolation can make the crossing look like a valley.", "The sums count the calculated bands' states within 1.2 eV of the band edges, with BoltzTraP2's limit on the Fermi function's argument (fd._FD_XMAX) set to 60. For the second set, our script finds the mean squared velocity at each energy in bins of 0.005 meV, on up to eight randomly shifted k-meshes.", "BoltzTraP2 interpolated the bands from 621 k-points that symmetry leaves distinct, and misses further points near the edges by about 1 meV. The crystal's lattice planes lie up to 11.4 Å apart, so each k-point near a band edge was put on a line of 16 across the zone, at right angles to those planes. As a check, the sums were repeated with lines of half as many, and with a Fourier series that is smoother from one line to the next, each time with other random shifts. That changes the given tables of Seebeck coefficients and conductivities by 5% or less, with a coefficient's size taken as at least 86 μV/K and at most 500. Any that it changes by over 5%, or doesn't give, is null, as is an axis's coefficient wherever its conductivity is. So is any mass or power factor that rests on one, or itself changes by over 10%, or whose best doping isn't settled. The values along an axis are null wherever it conducts under 2% as well as the best, since the fit's errors of a few meV can exceed the bands' own dispersion along it.", "The values without an axis are for grains of all orientations side by side. It can conduct under 5% as well along c as it does at best, so the coefficient there is of little use."]}, "run_times": {"this_property": ["r²SCAN+SOC single point with band energies, 3 runs (11 atoms, 50 k-points): from 14 s (bands at 40 k-points) to 28 s (bands at 115 k-points) on 16 vCPUs (Intel Xeon), summing to 56 s.", "r²SCAN+SOC single point with band energies, 3 runs (11 atoms, 50 k-points): from 20 s (bands at 4 k-points) to 24 s (bands at 9 k-points) on 4 vCPUs (Intel Xeon), summing to 68 s.", "Gaussian-process model of a hybrid's correction to the bands, 3 runs: 1 s each on 4 vCPUs (AMD EPYC), summing to 3 s.", "HSE06+SOC single point with band energies, 2 runs (11 atoms, 18 k-points, light settings): 55 s (bands at 28 k-points) and 79 s (bands at 20 k-points) on 16 vCPUs (Intel Xeon).", "r²SCAN+SOC single point with band energies, 3 runs (11 atoms, 50 k-points): from 25 s (bands at 148 k-points) to 28 s (bands at 147 k-points) on 16 vCPUs (Intel Xeon), summing to 79 s.", "BoltzTraP2, band interpolation and Boltzmann transport, 3 runs (11 atoms, 7 bands): from 14 s (337 irreducible k-points) to 28 s (621 irreducible k-points) on 4 vCPUs (AMD EPYC), summing to 66 s.", "BoltzTraP2, band interpolation and search for valleys (11 atoms, 7 bands, 185 irreducible k-points): 4 s on 4 vCPUs (AMD EPYC).", "Together these used 81 vCPU-minutes."]}}